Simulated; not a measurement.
{"formula": "Ba6Mg15In8", "space_group": "Fm-3m", "property": "relaxed structure and formation energy", "method": {"name": "r²SCAN", "program": "dft", "known_error": "On alloys and other crystals with few anions or none in our tests, it missed measured formation enthalpies by 0.05 eV per atom and volumes by 1.5% on average. Its competing phases and elements may have used any of our builds. Put on one zero, their energies agreed within 0.13 meV per atom in nine of ten, but about one magnetic run in fifty ended in another state."}, "notes": ["The hull is built from a list of measured and predicted phases of these elements, in the same method. Most of those were relaxed by a learned potential and then loosely by DFT, which in a few left the potential's cell as it was.", "The states at the Fermi level are averaged over about 0.1 eV.", "A label such as Mg1 counts that element's sites, in the structure's order.", "The formation energy is relative to bcc Ba, hcp Mg and tetragonal In.", "Our list of phases has no other structure of this formula, so none was compared."], "structure": {"cell": {"a": 15.281}, "sites": [["Ba", "24e", 0.2655, 0, 0], ["Mg", "4a", 0, 0, 0], ["Mg", "24d", 0, 0.25, 0.25], ["Mg", "32f", 0.3246, 0.3246, 0.3246], ["In", "32f", 0.1321, 0.1321, 0.1321]], "relaxed_in": "r²SCAN", "before_relaxation": {"source": "a calculated one from the Alexandria database", "space_group": "Fm-3m", "cell": {"a": 15.227}, "sites": [["Ba", "24e", 0.277, 0, 0], ["Mg", "4a", 0, 0, 0], ["Mg", "24d", 0, 0.25, 0.25], ["Mg", "32f", 0.3246, 0.3246, 0.3246], ["In", "32f", 0.1294, 0.1294, 0.1294]]}}, "values": {"formation_energy_eV_per_atom": -0.236, "energy_above_hull_meV_per_atom": 94, "cohesive_energy_eV_per_atom": 2.2, "band_gap_eV": 0.0, "states_at_fermi_level_per_eV_per_atom": 0.5, "unenhanced_sommerfeld_coefficient_mJ_per_K2_per_mol_of_atoms": 1.18, "density_g_per_cm3": 3.92, "volume_Å3_per_atom": 30.76, "magnetic_order": "none", "dimensions_of_bonding": 3, "is_polar": false, "nearest_neighbours_Å": {"Mg–In": 3.09, "Mg–Mg": 3.13, "Ba–In": 3.51}, "neighbours": {"Ba": "4 In at 3.51 Å and 9 Mg (4 at 3.83, 4 at 3.90 and 1 at 4.06 Å)", "Mg1": "8 In at 3.50 Å and 6 Ba at 4.06 Å", "Mg2": "4 Mg at 3.13 Å, 4 In at 3.25 Å and 4 Ba at 3.83 Å", "Mg3": "3 In at 3.09 Å, 6 Mg (3 at 3.13 and 3 at 3.23 Å) and 3 Ba at 3.90 Å [icosahedron]", "In": "7 Mg (3 at 3.09, 3 at 3.25 and 1 at 3.50 Å) and 3 Ba at 3.51 Å"}, "lowest_mixture_of_other_formulas": [{"formula": "BaMg2In2", "space_group": "I4/mmm", "share_of_atoms": 0.487, "formation_energy_eV_per_atom": -0.421, "structure_is_from": "the Materials Project"}, {"formula": "Ba2Mg17", "space_group": "R-3m", "share_of_atoms": 0.27, "formation_energy_eV_per_atom": -0.068, "structure_is_from": "the Materials Project"}, {"formula": "BaMgIn", "space_group": "P4/nmm", "share_of_atoms": 0.243, "formation_energy_eV_per_atom": -0.439, "structure_is_from": "Alexandria"}], "energy_above_that_mixture_meV_per_atom": 94}, "notes_on_the_results": {"notes": ["DFT reaches this structure both by itself and after a learned potential has taken the relaxation's first steps. No distortion of lower symmetry was looked for, except any that an order of spins or orbitals brings, so the crystal may be unstable against one.", "No moments survive from a start with parallel spins. The first, coarse run had moments, which died in the relaxation."]}, "run_times": {"relaxation_and_ground_state": ["The learned potential PET-MAD, first guess at the structure, which DFT may not use (29 atoms): 13 s on 4 vCPUs (AMD EPYC).", "r²SCAN single point, 4 runs (29 atoms): from 29 s (4×4×4 k-mesh, light settings) to 73 s (16 k-points, spin-polarised) on 4 vCPUs (Intel Xeon), summing to 3.5 min.", "r²SCAN single point, 2 runs (29 atoms, 4×4×4 k-mesh, spin-polarised, light settings): 25 to 26 s each on 16 vCPUs (Intel Xeon).", "r²SCAN relaxation, 6 runs (29 atoms): from 24 s (5×5×5 k-mesh, 5 steps) to 96 s (4×4×4 k-mesh, spin-polarised, 6 steps) on 16 vCPUs (Intel Xeon), summing to 5.6 min.", "r²SCAN single point with band energies (29 atoms, 4×4×4 k-mesh, bands at 20 k-points): 13 s on 16 vCPUs (AMD EPYC).", "Together these used 2.0 vCPU-hours."]}}